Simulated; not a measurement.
{"film": "amorphous In–Zn oxide (In:Zn = 1:2)", "defect": "one added H", "method": "Plane-wave PAW DFT in VASP 6.6.1, with the potentials In_d, Ga_d_GW, Zn, O and H, at 450 eV, in a periodic amorphous cell of about 72 metal atoms, made self-consistent at the one k-point (¼, ¼, ¼). Each run begins with a rough one in PBEsol, which in a charged cell gives a BRMIX warning, as it starts from neutral atoms. Every run is a single point at a structure that r²SCAN relaxed in our DFT code, in a cell that a learned potential had quenched. A defect's structure is a minimum from a search about one site. It needn't be the lowest there, nor its charge the stable one. The cell has one defect for about 100 O, and a uniform background cancels any charge. Its O are matched to the perfect film's by the least movement, which also names any vacant site, and a distance from the defect is from the nearest of that site and its H. r²SCAN and LAK are meta-GGAs, and HSE06 is a screened hybrid. A quadrupole coupling, as NMR sees it, is C_Q = eQV_zz/h, where V_zz is the largest principal value in size of the electric field gradient at the nucleus, with the atoms at rest and no spin. η is that tensor's asymmetry, from 0 to 1, and near 1 the sign of C_Q means little. Q is 2.85783 for ²H, −25.58 for ¹⁷O, 772 for ¹¹⁵In, 107 for ⁷¹Ga and 122 for ⁶⁷Zn, in mb (Pyykkö, Mol. Phys. 116, 1328, 2018), the last good to 8%. The cores are frozen, so their polarisation is left out. The atoms described are any H, any hydroxyl's O, the nearest metal to any H on metal and, where electrons are trapped, the nearby metal or pair of metals whose spheres gain most s electrons in r²SCAN. Beside an H, those must also match the metals that hold the electrons in our DFT code. If that leaves no O or no metal, the most changed one is added, which is that within 4 Å whose 1s level the defect moves most, up or down. In, Ga and Zn count as bonded to O within 2.65, 2.35 and 2.5 Å, and to H within 2.45, 2.2 and 2.25, and H to O within 1.3.", "film's_making": "The film is modelled by 7 cubic, periodic and stoichiometric cells of 156 atoms, with no surface and no hydrogen of their own. A learned potential cooled each from a melt, at 10 K/ps from 1,900 to 700 K, at no pressure. 1 more of this film's cells was dropped for beginning to crystallise. r²SCAN relaxed the cells to zero pressure, though a cube keeps a shear stress of about 1 GPa, and aged them: it put a vacancy (neutral, and +2) or a proton at each O, or a hydride beside each metal atom, relaxed, undid that and relaxed again, and kept any form that was over 0.04 eV lower with no O–O or metal–metal bond. A wider search can still find lower ones. A sputtered or ALD film isn't made so, and its structure may differ.", "known_errors": "Against PySCF's r²SCAN with all electrons in 11 small molecules, the gradients at In, Ga and Zn were on average 10 to 12% too small with the usual potentials, and 2 to 4% with semicore ones, which free the next s and p shells. With either they were about 4% too small at O, and 3% too large at H. In four cells of amorphous InGaZnO₄, semicore potentials raised In's by 10%, Ga's by 9% and Zn's by 4%. No value here is corrected for that. In five defects' cells with the usual potentials, a cutoff of 600 eV or four k-points moved an element's in r²SCAN by under 1% on average. No larger cell was tried, and no second code has repeated a film.", "lab_check": "Against seven measured couplings of Zn, Ga and O in crystalline oxides and hydroxides, r²SCAN's median miss was 20%, which misses our bar of 15%, LAK's 20% and HSE06's 18%. r²SCAN's were 20 to 26% too small at three Ga, 43% at the one Zn, and up to 17% too large at three O. With semicore potentials, which we tried afterwards, its median miss was 18%. We found none at In or H, or in a film.", "series": "Quadrupole couplings: added H atoms in amorphous In–Zn oxide (In:Zn = 1:2)", "cell": {"name": "cell 6, site 117", "atoms_with_no_defect": "In24 Zn48 O84", "side_Å": 12.61, "film's_density_g/cm³": 6.17}, "charge": "−1", "hydrogen_is": "a hydroxyl", "atoms_within_4_Å_of_the_defect_or_described_below,_by_their_numbers_in_this_cell,_xyz_in_Å": "H 156: 0.00 0.00 0.00; O 153: -0.81 -0.24 0.53; O 108: 0.91 0.26 -1.46; Zn 57: -1.20 -1.76 -0.79; Zn 66: -2.15 1.10 0.23; O 93: 1.66 -0.51 1.72; O 81: 0.55 -2.58 -0.72; In 15: -0.22 -0.28 2.80; Zn 43: -0.37 0.68 -2.87; In 18: 2.41 1.37 1.25; O 142: -1.52 -0.96 -2.53; In 2: 1.77 -1.67 -2.10; O 89: -1.58 2.92 -0.08; O 117: -0.61 1.96 2.69; Zn 60: 0.81 -3.16 1.11; Zn 51: 2.40 1.27 -2.15; O 128: -0.51 -2.47 2.43; Zn 64: -0.24 3.36 1.25; O 116: 1.48 3.30 0.36; O 151: 3.56 1.34 -0.49; O 119: -3.65 0.69 -0.97; O 98: -3.33 0.71 1.80; O 131: -2.46 -3.10 -0.19; In 3: 2.90 4.04 1.86", "about_this_form": ["In r²SCAN this form's highest filled level lies over the conduction edge or within 0.3 eV of it, so in a larger cell the band may take its electrons.", "Its H is bonded as at charge +1, and metals nearby trap the two further electrons. Except in Ga-rich films with no In, such forms nearly always lie over their site's form at +1 in HSE06, even with the Fermi level at the conduction edge."], "nuclei": [{"nucleus": "²H of atom 156", "is": "a hydroxyl's H", "neighbours_(and_how_many_O_each_metal_has)": "nearest O at 1.000 and 1.74 Å; its O has Zn at 1.92 Å (4 O), Zn at 2.04 Å (4 O), In at 2.35 Å (6 O)", "C_Q_MHz": {"r²SCAN": 0.196, "LAK": 0.193, "HSE06": 0.197}, "η": {"r²SCAN": 0.06, "LAK": 0.07, "HSE06": 0.06}}, {"nucleus": "¹⁷O of atom 153", "is": "a hydroxyl's O", "neighbours_(and_how_many_O_each_metal_has)": "Zn at 1.92 Å (4 O), Zn at 2.04 Å (4 O), In at 2.35 Å (6 O); H at 1.000 Å", "from_the_defect_Å": 1.0, "in_the_perfect_film": "Zn at 1.90 Å (4 O), Zn at 1.98 Å (4 O), In at 2.24 Å (6 O), In at 2.31 Å (5 O)", "moved_from_there_Å": 0.34, "in_the_perfect_film_in_r²SCAN": {"C_Q_MHz": -2.13, "η": 0.29}, "C_Q_MHz": {"r²SCAN": -3.95, "LAK": -4.29, "HSE06": -3.98}, "η": {"r²SCAN": 0.34, "LAK": 0.3, "HSE06": 0.36}}, {"nucleus": "¹¹⁵In of atom 18", "is": "a metal with a share of the trapped electrons", "neighbours": "O at 2.07, 2.08 and 2.32 Å; nearest metal In at 2.79 Å", "from_the_defect_Å": 3.04, "in_the_perfect_film": "O at 2.07, 2.08, 2.13, 2.15 and 2.31 Å; nearest metal Zn at 3.29 Å", "moved_from_there_Å": 1.42, "s_electrons_gained_in_r²SCAN": 0.2, "in_the_perfect_film_in_r²SCAN": {"C_Q_MHz": -190, "η": 0.94}, "C_Q_MHz": {"r²SCAN": 370, "LAK": 371, "HSE06": 388}, "η": {"r²SCAN": 0.38, "LAK": 0.33, "HSE06": 0.37}}, {"nucleus": "¹¹⁵In of atom 3", "is": "a metal with a share of the trapped electrons", "neighbours": "O at 2.09, 2.09, 2.10 and 2.20 Å; nearest metal In at 2.79 Å", "from_the_defect_Å": 5.31, "in_the_perfect_film": "O at 2.05, 2.11, 2.13, 2.13 and 2.39 Å; nearest metal Zn at 2.97 Å", "moved_from_there_Å": 0.56, "s_electrons_gained_in_r²SCAN": 0.05, "in_the_perfect_film_in_r²SCAN": {"C_Q_MHz": 254, "η": 0.56}, "C_Q_MHz": {"r²SCAN": 308, "LAK": 307, "HSE06": 324}, "η": {"r²SCAN": 0.33, "LAK": 0.29, "HSE06": 0.33}}], "other_atoms_within_4_Å": {"columns": "the atom (and its neighbours), its distance from the defect in Å, C_Q in MHz in the perfect film in r²SCAN, the same here in r²SCAN, LAK and HSE06, and η here in r²SCAN", "rows": ["O 108 (InZn2, was In2Zn2) 1.74 2.18 -1.54 -1.54 -1.55 0.41", "Zn 57 (4 O) 2.27 6.0 12.5 12.9 12.9 0.02", "Zn 66 (4 O) 2.43 21.6 19.0 19.3 19.2 0.35", "O 93 (In3) 2.44 4.61 5.79 5.44 6.05 0.10", "O 81 (InZn3) 2.74 -2.67 2.82 2.70 2.88 0.65", "In 15 (6 O) 2.82 -148 188 187 200 0.84", "Zn 43 (4 O) 2.97 27.5 27.8 28.2 28.2 0.06", "O 142 (InZn3) 3.11 1.67 2.03 1.97 2.06 0.77", "In 2 (5 O) 3.21 -237 252 248 266 0.80", "O 89 (Zn4) 3.32 2.44 2.44 2.29 2.57 0.69", "O 117 (In2Zn2) 3.38 0.78 -0.68 -0.65 -0.75 0.68", "Zn 60 (4 O) 3.44 21.3 23.4 23.7 23.7 0.85", "Zn 51 (4 O, was 5 O) 3.47 20.5 20.7 21.1 21.3 0.92", "O 128 (In2Zn2) 3.50 2.00 2.27 2.19 2.41 0.93", "Zn 64 (4 O) 3.59 -4.8 8.4 8.5 8.6 0.75", "O 116 (In2Zn2) 3.64 1.82 -1.98 -1.86 -1.90 0.90", "O 151 (In2Zn2, was In2Zn) 3.84 -4.04 2.30 2.22 2.36 0.64", "O 119 (In2Zn2) 3.84 2.31 2.11 2.01 -2.23 0.94", "O 98 (In2Zn2) 3.85 2.74 3.16 2.88 3.39 0.46", "O 131 (InZn3) 3.96 -1.29 -1.33 -1.21 -1.46 0.47"]}, "run_times": ["r²SCAN ground state, with core levels and field gradients, in VASP, 2 runs (156 to 157 atoms): 397 to 487 s each on 16 vCPUs (AMD EPYC).", "LAK ground state, with core levels and field gradients, in VASP (157 atoms): 700 s on 16 vCPUs (AMD EPYC).", "HSE06 ground state, with core levels and field gradients, in VASP (157 atoms): 3,181 s on 16 vCPUs (AMD EPYC)."]}